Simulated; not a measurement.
{"formula": "TiMnRhGe", "space_group": "F-43m", "property": "elastic stiffness", "method": {"name": "r²SCAN, from the stresses under strains of about 1% with the atoms relaxed, at 0 K", "program": "dft", "known_error": "In our tests of r²SCAN on semiconductors and insulators without moments, the bulk modulus was typically 6% from the measured one (167 crystals), and the shear modulus 4%, mostly too high (57). The strained cells have tetrahedra with Blöchl's correction."}, "notes": ["The constants are the independent ones, in Voigt's notation.", "The first three moduli are a polycrystal's, as Hill's means of Reuss's and Voigt's bounds, and they give the sound speeds and the Debye temperature. The hydrostatic bulk modulus is a single crystal's, in the limit of zero pressure. The minimum conductivity is Cahill's estimate of what vibrations alone would carry in the same solid fully disordered, at high temperature, and isn't the crystal's.", "An elastically stable crystal can still have unstable vibrations.", "The remaining notes are on the crystal's structure and ground state.", "In an intermetallic compound, boride, carbide or silicide of a transition metal, the gap in r²SCAN can be too wide as well as too narrow."], "values": {"bulk_modulus_GPa": 223, "shear_modulus_GPa": 117, "young_modulus_GPa": 298, "poisson_ratio": 0.28, "elastically_stable": true, "elastic_constants_GPa": {"C11": 377, "C12": 145, "C44": 117}, "density_g_per_cm3": 8.81, "hydrostatic_bulk_modulus_GPa": 223, "bulk_modulus_bounds_GPa": [223, 223], "shear_modulus_bounds_GPa": [117, 117], "universal_anisotropy_index": 0.0, "bulk_over_shear_modulus": 1.91, "young_moduli_along_x_y_z_GPa": [297, 297, 297], "linear_compressibilities_along_x_y_z_per_TPa": [1.5, 1.5, 1.5], "longitudinal_sound_speed_km_per_s": 6.55, "transverse_sound_speed_km_per_s": 3.64, "mean_sound_speed_km_per_s": 4.06, "debye_temperature_K": 512, "minimum_lattice_thermal_conductivity_W_per_m_K": 1.4}, "structure": {"cell": {"a": 5.942}, "sites": [["Ti", "4a", 0, 0, 0], ["Mn", "4c", 0.25, 0.25, 0.25], ["Rh", "4d", 0.75, 0.75, 0.75], ["Ge", "4b", 0.5, 0.5, 0.5]], "relaxed_in": "r²SCAN", "starting_structure": "a calculated one from the Open Quantum Materials Database"}, "ground_state": {"method": "r²SCAN", "program": "dft", "energy_above_hull_meV_per_atom": 134, "magnetic_order": "none"}, "run_times": {"this_property": ["r²SCAN relaxation in a fixed cell for the elastic constants, 2 runs (4 atoms, 18×18×18 k-mesh, 4 steps): 11 to 16 s each on 16 vCPUs (AMD EPYC)."]}}